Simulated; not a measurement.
{"formula": "Sc2Se3", "space_group": "R-3c", "property": "elastic stiffness", "method": {"name": "r²SCAN, from the stresses under strains of about 1% with the atoms relaxed, at 0 K", "program": "dft", "known_error": "In our tests of r²SCAN on semiconductors and insulators without moments, the bulk modulus was typically 6% from the measured one (167 crystals), and the shear modulus 4%, mostly too high (57)."}, "notes": ["The constants are the independent ones, in Voigt's notation, with x along a and y in the plane of a and b.", "The first three moduli are a polycrystal's, as Hill's means of Reuss's and Voigt's bounds, and they give the sound speeds and the Debye temperature. The hydrostatic bulk modulus is a single crystal's, in the limit of zero pressure. The minimum conductivity is Cahill's estimate of what vibrations alone would carry in the same solid fully disordered, at high temperature, and isn't the crystal's.", "An elastically stable crystal can still have unstable vibrations.", "The remaining notes are on the crystal's structure and ground state.", "The gap in r²SCAN is typically 20 to 30% too narrow, by our tests."], "caution": "The crystal's structure or ground state is in some doubt; see the notes after the results.", "values": {"bulk_modulus_GPa": 71.8, "shear_modulus_GPa": 33.3, "young_modulus_GPa": 86.6, "poisson_ratio": 0.3, "elastically_stable": true, "elastic_constants_GPa": {"C11": 110, "C12": 50.6, "C13": 52.6, "C33": 116, "C44": 40.4, "C14": -5.6}, "density_g_per_cm3": 4.47, "hydrostatic_bulk_modulus_GPa": 71.8, "bulk_modulus_bounds_GPa": [71.8, 71.8], "shear_modulus_bounds_GPa": [32.6, 34.0], "universal_anisotropy_index": 0.22, "bulk_over_shear_modulus": 2.16, "young_moduli_along_x_y_z_GPa": [76.1, 76.1, 81.6], "linear_compressibilities_along_x_y_z_per_TPa": [4.86, 4.86, 4.21], "longitudinal_sound_speed_km_per_s": 5.1, "transverse_sound_speed_km_per_s": 2.73, "mean_sound_speed_km_per_s": 3.05, "debye_temperature_K": 313, "minimum_lattice_thermal_conductivity_W_per_m_K": 0.7}, "measured": ["Measured on Sc2Se3 (Sc2S3 type, orthorhombic, Fddd): density 4.55 g/cm³ (298 K)."], "structure": {"cell": {"a": 6.745, "c": 18.49}, "sites": [["Sc", "12c", 0, 0, 0.1561], ["Se", "18e", 0.3129, 0, 0.25]], "relaxed_in": "r²SCAN", "starting_structure": "a calculated one from the Alexandria database"}, "ground_state": {"method": "r²SCAN", "program": "dft", "energy_above_hull_meV_per_atom": 46, "magnetic_order": "none"}, "notes_on_the_results": {"notes": ["The remaining notes are on the crystal's structure and ground state.", "The crystal lies 46 meV per atom above another structure of this formula, one from the Materials Project in space group Fddd."]}, "run_times": {"this_property": ["r²SCAN relaxation in a fixed cell for the elastic constants, 4 runs (10 atoms, 108 k-points, 4 steps): 6 to 14 s each on 16 vCPUs, summing to 40 s.", "r²SCAN relaxation in a fixed cell for the elastic constants (10 atoms, 108 k-points, 2 steps): 15 s on 4 vCPUs (AMD EPYC).", "Together these used 12 vCPU-minutes."]}}